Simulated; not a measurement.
{"formula": "Cu4Au2Zn", "space_group": "I4/mmm", "property": "Mössbauer parameters", "of": {"nucleus": "197Au"}, "method": {"name": "r²SCAN", "program": "dft", "known_error": "Those of linear gold(I) were 11 to 38% too small, and those of square-planar gold(III) up to 1.9 mm/s off, most of all where the measured one is near zero."}, "notes": ["Spin–orbit coupling is left out, which can move the gradients at and beside Au. In our tests it moved some heavy elements' by next to nothing, and Bi's in Bi₂Se₃ by over half.", "The line was fitted to shifts from −1.47 to +2.45 mm/s, so one outside that range may be further off."], "values": {"sites": {"Au": {"isomer_shift_mm_per_s": null, "quadrupole_splitting_mm_per_s": 1.79, "Vzz_1e21_V_per_m2": 16.4, "asymmetry": 0.41, "Vzz_axis": "at right angles to c"}}}, "structure": {"cell": {"a": 5.208, "c": 7.528}, "sites": [["Cu", "8f", 0.25, 0.25, 0.25], ["Au", "4c", 0, 0.5, 0], ["Zn", "2a", 0, 0, 0]], "relaxed_in": "r²SCAN", "starting_structure": "a calculated one from the Alexandria database"}, "ground_state": {"method": "r²SCAN", "program": "dft", "energy_above_hull_meV_per_atom": 78, "magnetic_order": "none"}, "notes_on_the_results": {"notes": ["The parameters are for atoms at rest. Velocities are for the γ ray of 77.3 keV. The splitting has the sign of eQVzz, for the ground level's tabulated quadrupole moment Q of +547 mb (Stone, IAEA, INDC(NDS)-0833, 2021).", "At Au the isomer shift comes out as +3.05 mm/s.", "By Löwdin's projections in the DFT code, Au's d orbitals hold 9.75 electrons, and dxy + dx²−y² − (dxz + dyz)/2 − dz² is −0.05, with z along the axis of Vzz. These counts move charge from anions to cations, so they compare only between sites with like neighbours, and to about 0.03 electron. A positive imbalance makes Vzz more positive, but uneven p orbitals, which aren't counted, often outweigh it.", "The isomer shift is against a source in Pt, from the density at the nucleus by a straight line that is fitted to the measured shifts of 12 sites. It misses those by nearly a fifth of their range, so the shift isn't given as a value."]}, "run_times": {"this_property": ["r²SCAN single point with electric field gradients (7 atoms, 3,888 k-points): 39 s on 4 vCPUs (Intel Xeon).", "r²SCAN single point with electric field gradients on a coarser k-mesh as a check (7 atoms, 12×12×12 k-mesh): 36 s on 4 vCPUs (Intel Xeon).", "r²SCAN single point (7 atoms, 10×10×10 k-mesh): 17 s on 4 vCPUs (AMD EPYC).", "Together these used 6.1 vCPU-minutes."]}}